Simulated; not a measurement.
{"formula": "Ag5Br4F", "space_group": "R3m", "property": "electric field gradients and quadrupole couplings", "method": {"name": "r²SCAN+rVV10", "program": "dft", "known_error": "In our tests on 74 crystals, 83 quadrupole couplings of various elements lay typically 10% from the measured ones, and within 25% four times in five, though small ones can be far off."}, "notes": ["The gradients are for atoms at rest. Vzz is the tensor's principal value of largest size. A coupling is the size of eQVzz/h, for the isotope's tabulated quadrupole moment Q (Stone, IAEA, INDC(NDS)-0833, 2021). A site's number counts its element's sites in the structure's order.", "The remaining notes are on the crystal's structure and ground state.", "r²SCAN+rVV10 puts Cu's and Ag's filled d levels too high, so such a compound's gap is typically 1 to 2 eV too narrow, and can close."], "caution": "The crystal's structure or ground state is in some doubt; see the notes after the results.", "structure": {"cell": {"a": 4.204, "c": 51.926}, "sites": [["Ag", "3a", 0, 0, 0], ["Ag", "3a", 0, 0, 0.1873], ["Ag", "3a", 0, 0, 0.3753], ["Ag", "3a", 0, 0, 0.5934], ["Ag", "3a", 0, 0, 0.7812], ["Br", "3a", 0, 0, 0.1362], ["Br", "3a", 0, 0, 0.5423], ["Br", "3a", 0, 0, 0.7302], ["Br", "3a", 0, 0, 0.948], ["F", "3a", 0, 0, 0.3325]], "relaxed_in": "r²SCAN+rVV10", "starting_structure": "a calculated one from the Alexandria database"}, "values": {"sites": {"Ag1": {"Vzz_1e21_V_per_m2": 2.11, "asymmetry": 0.0}, "Ag2": {"Vzz_1e21_V_per_m2": -0.85, "asymmetry": 0.0}, "Ag3": {"Vzz_1e21_V_per_m2": -4.94, "asymmetry": 0.0}, "Ag4": {"Vzz_1e21_V_per_m2": -0.51, "asymmetry": 0.0}, "Ag5": {"Vzz_1e21_V_per_m2": -0.82, "asymmetry": 0.0}, "Br1": {"Vzz_1e21_V_per_m2": 6.39, "asymmetry": 0.0, "Vzz_axis": "along c (towards a neighbouring Ag)", "isotope": "79Br", "quadrupole_coupling_size_MHz": 47.7, "highest_NQR_line_MHz": 23.8}, "Br2": {"Vzz_1e21_V_per_m2": 6.2, "asymmetry": 0.0, "Vzz_axis": "along c (towards a neighbouring Ag)", "isotope": "79Br", "quadrupole_coupling_size_MHz": 46.3, "highest_NQR_line_MHz": 23.1}, "Br3": {"Vzz_1e21_V_per_m2": 8.03, "asymmetry": 0.0, "Vzz_axis": "along c (towards a neighbouring Ag)", "isotope": "79Br", "quadrupole_coupling_size_MHz": 60.0, "highest_NQR_line_MHz": 30.0}, "Br4": {"Vzz_1e21_V_per_m2": 5.36, "asymmetry": 0.0, "Vzz_axis": "along c (towards a neighbouring Ag)", "isotope": "79Br", "quadrupole_coupling_size_MHz": 40.0, "highest_NQR_line_MHz": 20.0}, "F": {"Vzz_1e21_V_per_m2": 0.38, "asymmetry": 0.0}}}, "ground_state": {"method": "r²SCAN+rVV10", "program": "dft", "energy_above_hull_meV_per_atom": 115, "magnetic_order": "none"}, "notes_on_the_results": {"notes": ["By Löwdin's projections, Br1's p orbital along the axis of Vzz holds 1.83 electrons, and the two across it 1.86 each on average; Br2's p orbital along the axis of Vzz holds 1.83 electrons, and the two across it 1.86 each on average; Br3's p orbital along the axis of Vzz holds 1.81 electrons, and the two across it 1.86 each on average. These counts move charge from anions to cations, so they compare only between sites with like neighbours, and to about 0.03 electron. In our tests an imbalance of under 0.2 electron followed the gradient poorly.", "The remaining notes are on the crystal's structure and ground state.", "The crystal's relaxation moved far from the starting structure."]}, "run_times": {"this_property": ["r²SCAN+rVV10 single point with electric field gradients (10 atoms, 196 k-points): 48 s on 4 vCPUs (Intel Xeon).", "r²SCAN+rVV10 single point (10 atoms, 196 k-points): 47 s on 4 vCPUs (Intel Xeon).", "Together these used 6.3 vCPU-minutes."]}}